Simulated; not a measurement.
{"formula": "Ti4Co2Pt3", "space_group": "P-3m1", "property": "magnetic moments under pressure", "method": {"name": "r²SCAN, from cells of slightly less and more volume with the shape and atoms relaxed, at 0 K", "program": "dft", "known_error": "In our tests of r²SCAN on three strongly magnetic metals, the net moment's fall with pressure was within 12% of the measured one in two of them, but three times too small in YFe₂, and in 29 crystals whose d ln m/d ln V was 1 or more, another meta-GGA found no magnetic order in half, and typically differed by a factor of two in the rest."}, "notes": ["The values leave out spin–orbit coupling.", "The remaining notes are on the crystal's structure and ground state.", "r²SCAN puts the magnetic metals Cr, Fe and Co too low in energy beside many of their compounds, so one that has been made can seem unstable, most of all where that element is among its competing phases.", "r²SCAN can give a metal moments that are too large, or that the real one lacks, and can choose the wrong order."], "caution": "The crystal's structure or ground state is in some doubt; see the notes after the results.", "values": {"log_moment_slope_with_log_volume": 0.37, "hydrostatic_bulk_modulus_GPa": 181}, "structure": {"cell": {"a": 4.358, "c": 8.125}, "sites": [["Ti", "2c", 0, 0, 0.3373], ["Ti", "2d", "1/3", "2/3", 0.1101], ["Co", "2d", "1/3", "2/3", 0.7842], ["Pt", "1a", 0, 0, 0], ["Pt", "2d", "1/3", "2/3", 0.4147]], "relaxed_in": "r²SCAN", "starting_structure": "a calculated one from the Alexandria database"}, "ground_state": {"method": "r²SCAN", "program": "dft", "energy_above_hull_meV_per_atom": 75, "magnetic_order": "ferromagnetic"}, "notes_on_the_results": {"notes": ["With 2% less and more volume (steps of 0.02 in ln V), and the shape and atoms relaxed, in the same magnetic order, the pressure changes by +3.80 and −3.45 GPa, which is a bulk modulus of 181 GPa. Each 1% of volume changes a by 0.28% and c by 0.45%.", "The integral of the spin density's size, which is 0.50 μB per atom, changes by −0.65% when squeezed and by +0.84% when stretched, so d ln m/d ln V is 0.37. The net moment changes by +0.030 and −0.028 μB per formula unit.", "The remaining notes are on the crystal's structure and ground state.", "The crystal's relaxation moved far from the starting structure.", "The crystal's relaxation began in space group C2/m with 9 atoms in the primitive cell, and ended within 0.03 Å of the higher symmetry of space group P-3m1."]}, "run_times": {"this_property": ["r²SCAN relaxation in a fixed cell, 9 runs (9 atoms, 720 k-points, spin-polarised): from 30 s (3 steps) to 97 s (4 steps) on 16 vCPUs, summing to 10 min."]}}